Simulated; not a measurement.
{"title": "On fluorinated wurtzite ZnO(10-10), with 11.9 F per nm², one Zn atom takes 1 Me₂amd in exchange for the surface's halide", "sort": "ligand exchange", "process": "A model of a step in thermal atomic layer etching. Materials and reagents are varied systematically, so this pair needn't be a known or workable etch.", "surface": "fluorinated wurtzite ZnO(10-10), with 11.9 F per nm². The reacting atom is one of the top Zn atoms, chosen for its bonds to F. It starts with 4 F and 1 O as neighbours, of which no F is terminal.", "notation": "Each energy is that of its equation's right side less the left, so it's negative where energy is released. What isn't in square brackets is a gas. Me₂amd is N,N'-dimethylacetamidinate.", "series": [{"series": "On fluorides and fluorinated surfaces, a metal atom takes 1 Me₂amd in exchange for the surface's halide", "what_changes": "the surface", "here": "fluorinated wurtzite ZnO(10-10), with 11.9 F per nm²"}, {"series": "On fluorinated wurtzite ZnO(10-10), with 11.9 F per nm², one Zn atom takes 1 of an anionic ligand in exchange for the surface's halide", "what_changes": "the ligand", "here": "Me₂amd"}, {"series": "On fluorinated wurtzite ZnO(10-10), with 11.9 F per nm², one Zn atom takes one Me₂amd after another", "what_changes": "their number", "here": 1}], "method": {"slab": "The slab was cut from the bulk crystal, with 4 bilayers, of which the lowest 2 are held. Some of the top layer's O were each exchanged for two F, at places that were sought with the learned potential PET-MAD and ranked in r²SCAN+rVV10. That layer is an oxyfluoride, with about a quarter of the F below the surface. Its back has the same ending, which is held too. For this record DFT relaxed all but the 72 held atoms of the slab's 144 (Zn₆₄O₄₈F₃₂), in a periodic cell of 12.23 by 12.23 Å at 116° (1.34 nm²) that is 32.5 Å high.", "dft": "Plane-wave PAW DFT in our DFT code, with a cutoff of 570 eV (around which the plane waves fade out), the Γ point alone, Gaussian smearing of 0.02 eV and a dipole correction. Each gas is one molecule in a box, at the same cutoff. Structures were converged on r²SCAN+rVV10's own forces, to 0.03 eV/Å unless a doubt says otherwise, by our optimiser, in which a learned potential only chooses the next point. Each energy is then a single point with a search for lower electronic states, magnetic ones included. The values in HSE06-D3(BJ), rev-vdW-DF2, RPBE and ωB97M-V are such single points on r²SCAN+rVV10's structures, and not those methods' own minima or saddles. RPBE has no dispersion term, so can put a state that dispersion binds, as it does a large adsorbed molecule, far too high.", "search": "Each changed surface was searched with the potential PET-MAD-S 1.6, learned from r²SCAN without spin, with D3(BJ) added, in 144 to 624 relaxations from random starts, short hot dynamics, ligands placed anew and hops of anions. Only forms in which every ligand is whole and bonded to the reacting atom, and no other metal atom has moved by over 1.6 Å, were counted. Those counts include a deeper search, from new starts and with more moves of anions, for the surface without its Zn atom and 2 F. The vacancy was also searched without the limit on moves, which gained 0.1 eV at most. More starts were then made from these states' forms and their relatives' (with other ligands, or more or fewer, on this slab or a like one), and most were first relaxed and ranked with a second learned potential. Such a start led DFT to the given form of [the surface with 1 Me₂amd on its Zn atom and 1 F fewer]. This record's counts and times leave out that ranking, and the starts that weren't kept. Molecules' shapes and spins were searched with the learned potential OrbMol-v2. DFT relaxed the lowest one or few of each, and its own lowest is given. A lower form may exist."}, "known_errors": ["This sort missed our check against the temperatures at which chlorosilanes and TiCl₄ begin to etch fluoride powders, which tests only an order. Over 17 cases, the energy of an atom's whole removal from one flat face in r²SCAN+rVV10 put 28 of 38 like pairs (74%) in the measured order, where the mark was 75% and chance gives 50%. Those cases rest on seven slabs, and no other ligand or sort of surface was tested.", "A search with twice the effort and another seed led DFT to a form of one of the changed surfaces over 0.1 eV lower in 11 of 46 repeated cases (by up to 1.33 eV). Those repeats were made without any deeper search. On halides, slabs with 1.5 to 2.1 times the atoms changed 12 cases' energies by 0.076 eV on average (2.1% of their mean size), and by at most 0.22. VASP, on the same structures and where it found the same total moments, changed 26 cases' energies by 0.035 eV on average (1.3% of their mean size), and by at most 0.18. A finer k-mesh changed 24 cases' energies by 0.007 eV on average (0.2% of their mean size), and by at most 0.08.", "With two or more ligands on the atom, one search alone can miss a far lower form. ", "Molecules and crystals passed our check of the changes between like cases, against measured or tabulated enthalpies, which include the vibrations that these energies lack. r²SCAN+rVV10's mean errors, with their shares of the enthalpies' mean size, were 0.17 eV (5%) for 19 sublimations of halides, 0.10 eV (9%) for 13 gaseous dimers and adducts, 0.31 eV (33%) for 9 gas reactions that each exchange two to four F for Cl (half of it from InF₃ alone) and 0.33 eV (35%) for 4 reactions that form gaseous acetylacetonates. In the first two groups its values mostly lie above the enthalpies. On r²SCAN+rVV10's structures the four shares were 4, 8, 50 and 52% in HSE06-D3(BJ); 11, 10, 39 and 46% in rev-vdW-DF2; 43, 42, 41 and 53% in RPBE; 4, 5, 35 and 24% in ωB97M-V.", "Energies are electronic ones, extrapolated to no smearing, with no zero-point, thermal or entropy terms and no spin–orbit coupling. They hold for this slab and coverage, and the slab's size wasn't varied for this case.", "These are differences between minima. No barrier was calculated, nor any decomposition of the ligands, and each gas is the one written molecule, though some would condense or form larger ones."], "values": [{"quantity": "energy to take up the last ligand from its acid", "definition": "[the starting surface] + H(Me₂amd) → [the surface with 1 Me₂amd on its Zn atom and 1 F fewer] + HF", "eV": {"r²SCAN+rVV10": -0.76, "HSE06-D3(BJ)": -0.68, "rev-vdW-DF2": -0.6, "RPBE": 0.37, "ωB97M-V": -0.75}, "agreement": "The 4 methods with dispersion agree on the sign, and span 0.16 eV, or 21% of r²SCAN+rVV10's value. RPBE, without dispersion, has the opposite sign to r²SCAN+rVV10."}, {"quantity": "energy for the atom to leave with its ligands", "definition": "[the surface with 1 Me₂amd on its Zn atom and 1 F fewer] → [the surface without its Zn atom and 2 F] + ZnF(Me₂amd)", "eV": {"r²SCAN+rVV10": 3.38, "HSE06-D3(BJ)": 3.09, "rev-vdW-DF2": 2.73, "RPBE": 1.07, "ωB97M-V": 3.29}, "agreement": "The 4 methods with dispersion agree on the sign, and span 0.65 eV, or 19% of r²SCAN+rVV10's value. RPBE, without dispersion, has the same sign as r²SCAN+rVV10."}, {"quantity": "energy for the atom to leave as its plain halide", "definition": "[the starting surface] → [the surface without its Zn atom and 2 F] + ZnF₂", "eV": {"r²SCAN+rVV10": 2.76, "HSE06-D3(BJ)": 2.6, "rev-vdW-DF2": 2.21, "RPBE": 1.41, "ωB97M-V": 2.68}, "agreement": "The 4 methods with dispersion agree on the sign, and span 0.55 eV, or 20% of r²SCAN+rVV10's value. RPBE, without dispersion, has the same sign as r²SCAN+rVV10."}, {"quantity": "energy of the whole removal from this site", "definition": "[the starting surface] + H(Me₂amd) → [the surface without its Zn atom and 2 F] + ZnF(Me₂amd) + HF", "eV": {"r²SCAN+rVV10": 2.62, "HSE06-D3(BJ)": 2.41, "rev-vdW-DF2": 2.14, "RPBE": 1.44, "ωB97M-V": 2.54}, "agreement": "The 4 methods with dispersion agree on the sign, and span 0.48 eV, or 18% of r²SCAN+rVV10's value. RPBE, without dispersion, has the same sign as r²SCAN+rVV10."}], "notes": ["With 1 Me₂amd, 1 of the surface's own O has changed site. That state's energy includes this, on which the methods can differ much.", "With 1 Me₂amd, the Zn atom has moved 4.6 Å from its site, and is already partly removed.", "Around the vacancy, 1 of the surface's own O has changed site. That state's energy includes this, on which the methods can differ much."], "states": {"about": "All of these are r²SCAN+rVV10's, unless a key names another method. An atom's number is its place in the cell, and a bonded neighbour is any atom within about 1.3 times the sum of the covalent radii. A slab's gap and edges are those of the whole thin slab at its k-points, surface states and underside included, so they aren't the material's own. Where a molecule has no bound empty level, its LUMO is a state of its box. The dipole is the whole cell's, and is positive where its positive end is on top. Numbers differ from state to state. Positions are those of the reacting atom, its ligands and their bonded neighbours, or of the atoms around a vacancy, with the vacuum along +z.", "each": [{"state": "the starting surface", "formula": "Zn₆₄O₄₈F₃₂", "bonded_neighbours_Å": {"Zn131": "F139 1.92, F144 1.94, F122 2.08, F107 2.23, O117 2.01"}, "bonds_that_tie_it_to_the_surface_Å": {"Zn131": [1.92, 1.94, 2.01, 2.08, 2.23]}, "bader_charges_e": {"Zn131": 1.46}, "gap_eV": {"r²SCAN+rVV10": 1.79, "HSE06-D3(BJ)": 3.08}, "band_edges_from_the_vacuum_eV": {"r²SCAN+rVV10": {"highest_filled": -7.93, "lowest_empty": -6.14}, "HSE06-D3(BJ)": {"highest_filled": -8.88, "lowest_empty": -5.8}}, "dipole_e_Å": -0.04, "positions_Å": "F107 -1.09 4.79 15.83; O117 0.61 7.13 16.27; F122 1.87 4.48 16.88; Zn131 0.19 5.58 17.47; F139 -0.90 4.21 18.26; F144 0.99 6.71 18.82"}, {"state": "the surface with 1 Me₂amd on its Zn atom and 1 F fewer", "formula": "Zn₆₄C₄H₉N₂O₄₈F₃₁", "other_starts_relaxed_by_dft_lie_higher_by_eV": [0.26, 0.35, 0.47, 0.47], "bonded_neighbours_Å": {"Zn131": "F138 1.92, F143 1.99, N148 1.94, O126 1.96"}, "bonds_that_tie_it_to_the_surface_Å": {"Zn131": [1.92, 1.96, 1.99]}, "ligands'_bonds_to_metal_atoms_Å": ["Me₂amd: N144–Zn129 2.22, N144–Zn134 2.07, N148–Zn131 1.94"], "rise_from_its_starting_place_Å": 1.35, "bader_charges_e": {"Zn131": 1.36, "N144": -1.23, "N148": -1.28, "sum over the ligands": -0.43}, "gap_eV": {"r²SCAN+rVV10": 1.69, "HSE06-D3(BJ)": 2.96}, "band_edges_from_the_vacuum_eV": {"r²SCAN+rVV10": {"highest_filled": -6.05, "lowest_empty": -4.36}, "HSE06-D3(BJ)": {"highest_filled": -6.93, "lowest_empty": -3.97}}, "dipole_e_Å": 1.29, "positions_Å": "O126 -0.79 10.05 17.01; Zn129 -4.10 8.40 17.45; Zn131 -0.06 9.96 18.82; Zn134 -2.51 10.95 17.46; F138 1.56 10.97 18.52; F143 0.95 8.26 18.66; N144 -3.35 9.83 18.98; C145 -4.69 10.36 19.40; C146 -2.66 9.24 20.00; C147 -3.44 8.46 21.03; N148 -1.36 9.32 20.10; C149 -0.69 8.59 21.19; H150 -4.61 10.88 20.36; H151 -5.46 9.59 19.48; H152 -5.01 11.11 18.67; H153 -2.92 7.53 21.27; H154 -4.43 8.21 20.66; H155 -3.54 9.03 21.95; H156 0.36 8.90 21.22; H157 -1.14 8.81 22.15; H158 -0.70 7.51 21.01"}, {"state": "H(Me₂amd)", "formula": "C₄H₁₀N₂", "other_starts_relaxed_by_dft_lie_higher_by_eV": [0.05], "bonded_neighbours_Å": {"H1": "N2 1.00"}, "bader_charges_e": {"H1": 0.39, "N6": -1.24}}, {"state": "HF", "formula": "HF", "bonded_neighbours_Å": {"H1": "F2 0.92"}, "bader_charges_e": {"H1": 0.72, "F2": -0.72}}, {"state": "the surface without its Zn atom and 2 F", "formula": "Zn₆₃O₄₈F₃₀", "other_starts_relaxed_by_dft_lie_higher_by_eV": [0.12, 0.54, 0.57], "bonded_neighbours_Å": {"F141": "Zn113 2.04, Zn101 2.05, Zn132 2.16", "F122": "Zn110 1.92, Zn115 1.98", "Zn113": "O126 1.84, O97 1.94, F124 1.99, F141 2.04", "Zn112": "O127 1.84, O95 1.94, F124 1.99, F106 2.04", "Zn101": "O99 1.93, O79 1.94, O76 1.96, F141 2.05", "Zn135": "O128 1.86, O120 1.96, F139 1.93, F106 2.23", "Zn91": "O78 1.94, O96 1.94, O76 1.95, F106 2.04", "O117": "Zn90 1.93, Zn109 1.94, Zn132 1.97, Zn130 2.05"}, "gap_eV": {"r²SCAN+rVV10": 1.8, "HSE06-D3(BJ)": 3.09}, "dipole_e_Å": 0.03, "positions_Å": "Zn91 -0.54 4.08 14.19; Zn101 1.22 6.85 14.25; Zn112 -2.98 5.39 16.13; Zn113 -1.09 8.41 16.19; O117 2.30 10.07 16.04; F122 2.46 4.15 17.10; Zn135 -1.55 2.36 17.23; F141 0.70 7.43 16.14"}, {"state": "ZnF(Me₂amd)", "formula": "ZnC₄H₉N₂F", "bonded_neighbours_Å": {"Zn1": "F2 1.76, N3 1.99, N7 1.99, C5 2.39"}, "bader_charges_e": {"Zn1": 1.27, "F2": -0.73, "N3": -1.31, "N7": -1.31}, "homo_lumo_gap_eV": {"r²SCAN+rVV10": 4.26, "HSE06-D3(BJ)": 5.03}, "positions_Å": "Zn1 7.45 10.26 9.00; F2 6.29 11.58 9.01; N3 8.25 8.76 10.02; C4 8.29 8.00 11.25; C5 9.02 8.46 8.98; C6 10.00 7.33 8.99; N7 8.83 9.28 7.95; C8 9.55 9.18 6.70; H9 7.58 8.45 11.95; H10 8.00 6.96 11.11; H11 9.28 8.02 11.72; H12 10.77 7.52 9.75; H13 10.49 7.19 8.03; H14 9.50 6.40 9.28; H15 9.38 8.22 6.19; H16 9.19 9.96 6.03; H17 10.63 9.32 6.83"}, {"state": "ZnF₂", "formula": "ZnF₂", "bonded_neighbours_Å": {"Zn1": "F3 1.71, F2 1.71"}, "bader_charges_e": {"Zn1": 1.36, "F3": -0.68}}]}, "run_times": ["r²SCAN+rVV10 relaxation in our DFT code, with the learned potential PET-MAD choosing the steps, 13 runs (141 to 158 atoms): 41 to 274 s each on 16 vCPUs (AMD EPYC, AMD EPYC 9755, Intel Xeon, Intel Xeon 6975P-C).", "r²SCAN+rVV10 single point in our DFT code, with a search for lower electronic states, 13 runs (141 to 158 atoms): 67 to 270 s each on 16 vCPUs (AMD EPYC, AMD EPYC 9755, Intel Xeon, Intel Xeon 6975P-C).", "search for low forms with the learned potential PET-MAD and D3(BJ), 6 runs (141 to 158 atoms): 1,635 to 4,819 s each on 16 vCPUs (AMD EPYC).", "search for low forms with the learned potential PET-MAD and D3(BJ) (144 atoms): 1,918 s on 32 vCPUs (AMD EPYC).", "rev-vdW-DF2 single point in our DFT code, with a search for lower electronic states, 4 runs (141 to 158 atoms): 48 to 151 s each on 16 vCPUs (AMD EPYC, AMD EPYC 9755, Intel Xeon 6975P-C).", "RPBE single point in our DFT code, with a search for lower electronic states, 4 runs (141 to 158 atoms): 33 to 142 s each on 16 vCPUs (AMD EPYC, AMD EPYC 9755, AMD EPYC 9R45).", "HSE06-D3(BJ) single point in our DFT code, with a search for lower electronic states (144 atoms): 15 s on one H200.", "ωB97M-V single point in our DFT code, with a search for lower electronic states (144 atoms): 29 s on one H200.", "HSE06-D3(BJ) single point in our DFT code, with a search for lower electronic states (158 atoms): 20 s on one H100.", "ωB97M-V single point in our DFT code, with a search for lower electronic states (158 atoms): 37 s on one H100.", "search for a molecule's low forms with the learned potential OrbMol-v2, 4 runs (2 to 17 atoms): 10 to 80 s each on 8 vCPUs (AMD EPYC, Intel Xeon).", "r²SCAN+rVV10 relaxation of a molecule in our DFT code, with the learned potential OrbMol-v2 choosing the steps, 5 runs (2 to 17 atoms): 12 to 51 s each on 16 vCPUs (AMD EPYC).", "r²SCAN+rVV10 single point of a molecule in our DFT code, with a search for lower electronic states, 4 runs (2 to 16 atoms): 30 to 47 s each on 8 vCPUs (AMD EPYC).", "rev-vdW-DF2 single point of a molecule in our DFT code, with a search for lower electronic states, 3 runs (2 to 16 atoms): 16 to 47 s each on 8 vCPUs (AMD EPYC).", "RPBE single point of a molecule in our DFT code, with a search for lower electronic states, 3 runs (2 to 16 atoms): 9 to 29 s each on 8 vCPUs (AMD EPYC).", "HSE06-D3(BJ) single point of a molecule in our DFT code, with a search for lower electronic states (16 atoms): 27 s on 16 vCPUs (AMD EPYC).", "ωB97M-V single point of a molecule in our DFT code, with a search for lower electronic states (16 atoms): 129 s on 16 vCPUs (AMD EPYC).", "HSE06-D3(BJ) single point of a molecule in our DFT code, with a search for lower electronic states, 2 runs (2 to 3 atoms): 19 to 22 s each on 8 vCPUs (AMD EPYC).", "ωB97M-V single point of a molecule in our DFT code, with a search for lower electronic states, 2 runs (2 to 3 atoms): 60 to 66 s each on 8 vCPUs (AMD EPYC).", "HSE06-D3(BJ) single point in our DFT code, with a search for lower electronic states, 2 runs (141 atoms): 345 to 509 s each on 16 vCPUs (AMD EPYC, Intel Xeon).", "ωB97M-V single point in our DFT code, with a search for lower electronic states, 2 runs (141 atoms): 937 to 1,202 s each on 16 vCPUs (AMD EPYC).", "r²SCAN+rVV10 single point of a molecule in our DFT code, with a search for lower electronic states (17 atoms): 56 s on 16 vCPUs (AMD EPYC).", "rev-vdW-DF2 single point of a molecule in our DFT code, with a search for lower electronic states (17 atoms): 34 s on 16 vCPUs (AMD EPYC).", "RPBE single point of a molecule in our DFT code, with a search for lower electronic states (17 atoms): 26 s on 16 vCPUs (AMD EPYC).", "HSE06-D3(BJ) single point of a molecule in our DFT code, with a search for lower electronic states (17 atoms): 10 s on one H200.", "ωB97M-V single point of a molecule in our DFT code, with a search for lower electronic states (17 atoms): 16 s on one H200."]}